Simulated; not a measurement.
{"formula": "Ba4Ga6O12S", "space_group": "I-43m", "property": "electric field gradients and quadrupole couplings", "method": {"name": "r²SCAN", "program": "dft", "known_error": "In our tests on 74 crystals, 83 quadrupole couplings of various elements lay typically 10% from the measured ones, and within 25% four times in five, though small ones can be far off."}, "notes": ["The gradients are for atoms at rest. Vzz is the tensor's principal value of largest size. A coupling is the size of eQVzz/h, for the isotope's tabulated quadrupole moment Q (Stone, IAEA, INDC(NDS)-0833, 2021).", "The remaining notes are on the crystal's structure and ground state.", "The gap in r²SCAN is typically 20 to 30% too narrow, by our tests."], "structure": {"cell": {"a": 9.729}, "sites": [["Ba", "8c", 0.1849, 0.1849, 0.1849], ["Ga", "12d", 0.25, 0.5, 0], ["O", "24g", 0.1577, 0.1577, 0.4543], ["S", "2a", 0, 0, 0]], "relaxed_in": "r²SCAN", "starting_structure": "a calculated one from the Open Quantum Materials Database"}, "values": {"sites": {"Ba": {"Vzz_1e21_V_per_m2": -0.2, "asymmetry": 0.0, "isotope": "137Ba", "quadrupole_coupling_size_MHz": 1.16, "highest_NQR_line_MHz": 0.581}, "Ga": {"Vzz_1e21_V_per_m2": 3.93, "asymmetry": 0.0, "Vzz_axis": "along ⟨100⟩", "isotope": "69Ga", "quadrupole_coupling_size_MHz": 16.2, "highest_NQR_line_MHz": 8.12}, "O": {"Vzz_1e21_V_per_m2": 7.67, "asymmetry": 0.44, "isotope": "17O", "quadrupole_coupling_size_MHz": 4.75, "highest_NQR_line_MHz": 1.38}, "S": {"Vzz_1e21_V_per_m2": 0.0}}}, "ground_state": {"method": "r²SCAN", "program": "dft", "energy_above_hull_meV_per_atom": 40, "magnetic_order": "none"}, "notes_on_the_results": {"notes": ["Among the atoms of Ga, Vzz lies along 3 different directions.", "By Löwdin's projections, Ga's p orbital along the axis of Vzz holds 0.41 electrons, and the two across it 0.44 each on average. These counts move charge from anions to cations, so they compare only between sites with like neighbours, and to about 0.03 electron. In our tests an imbalance of under 0.2 electron followed the gradient poorly."]}, "run_times": {"this_property": ["r²SCAN single point with electric field gradients (23 atoms, 5×5×5 k-mesh): 18 s on 4 vCPUs (AMD EPYC).", "r²SCAN single point (23 atoms, 5×5×5 k-mesh): 27 s on 4 vCPUs (AMD EPYC).", "Together these used 3.0 vCPU-minutes."]}}